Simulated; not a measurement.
{"material": "amorphous Si₈₈Na₁₂ oxide", "family": "silicate glasses and oxynitrides", "design": {"base": "Si", "second": "Na", "second_percent": 12, "third": null, "third_percent": 0, "fourth": null, "fourth_percent": 0, "nitrogen": 0}, "nominal_atomic_percent": {"Na": 4.26, "O": 64.54, "Si": 31.21}, "method": "One cell of this glass, which learned potentials quenched from the melt and DFT then relaxed. One cell's values scatter about the glass's. Springs kept the hot anions from pairing. So fast a quench leaves more disorder than a real glass has, and the composition may really crystallise or unmix. VASP then calculated the cells in r²SCAN+rVV10 at one k-point, without spin. A cell counts as relaxed if no force is over 0.15 eV/Å. A learned potential proposes how the ions follow a strain or a field, and directions in which it slides are pinned. That can leave one cell's modulus a fifth too high. The moduli are Voigt's averages, an upper bound. Neighbours are counted within 1.32 times the cation's usual distance to its three nearest anions, and their means are over the cations. The mean bond length averages each kind of bond's median. The formation energy is from the elements' crystals and molecules, whose runs had their own cutoff and k-meshes, with no correction. The electrons' responses are plain r²SCAN's. The spectrum is of independent electrons on a finer mesh, with the empty bands raised by HSE06's shift. Tauc's line is fitted where α is 30,000 to 200,000 per cm, and no gap is given where it ends well below the cells' lowest transitions. The index is at 633 nm, from ε∞ in a finite field, with that spectrum's dispersion.", "check_against_measurements": {"summary": "Against measurements on dense films and bulk glasses of oxides and oxynitrides, this method's mean error, and its root-mean-square error in a change, were: density 1% low and 5% (45 cases); Young's modulus 18% low and 21% (29 cases); index 1% high and 3% (34 cases); dielectric constant κ 3% low and 37% (76 cases); Tauc gap 13% low and 23% (31 cases, and 1 with no value). Over amorphous materials of all sorts, they were 1% high and 2% for 50 bond lengths, and 1% high and 13% for 53 coordination numbers. No formation energy or thermal conductivity was compared.", "properties": {"density": {"bar": "met", "least_change_taken_as_resolved": "12%"}, "Young's modulus": {"bar": "missed, with an error in a change of 21% (23% among films), against a bar of 11% and 64% for predicting no change", "least_change_taken_as_resolved": "26%"}, "refractive index": {"bar": "missed, with an error in a change of 4.1% among films, against a bar of 3.5% and 19% for predicting no change", "least_change_taken_as_resolved": "7%"}, "dielectric constant κ": {"bar": "missed, with an error in a change of 37% (45% among films), against a bar of 15% and 90% for predicting no change", "least_change_taken_as_resolved": "45%"}, "Tauc gap": {"bar": "missed, with an error in a change of 23%, against a bar of 9% and 39% for predicting no change", "least_change_taken_as_resolved": "26%"}, "mean bond length": {"bar": "missed, with an error in a change of 2.7% among films, against a bar of 2% and 22% for predicting no change", "least_change_taken_as_resolved": "4%"}, "mean coordination number": {"bar": "missed, with an error in a change of 13% (15% among films), against a bar of 10% and 69% for predicting no change", "least_change_taken_as_resolved": "17%"}}}, "atoms_in_the_cell": {"Na": 4, "O": 64, "Si": 31}, "density_g_per_cm3": 2.187, "youngs_modulus_gpa": 64.615, "mean_coordination": 4.029, "mean_bond_length_angstrom": 1.711, "formation_energy_ev_per_atom": -2.918, "static_dielectric_constant": 4.087, "refractive_index": 1.454, "tauc_gap_ev": 7.157, "bulk_modulus_gpa": 38.04, "shear_modulus_gpa": 26.549, "electronic_dielectric_constant": 2.093, "hse06_gap_between_levels_at_gamma_ev": 5.721, "failures": [], "structure_from_the_learned_potential": {"cubic_cell_side_angstrom": 11.483, "positions_angstrom": {"Na": [[6.112, 3.431, 6.907], [5.036, 0.811, 7.969], [4.869, 9.246, 10.964], [5.891, 0.105, 2.723]], "O": [[10.89, 4.728, 2.954], [10.735, 6.319, 7.558], [5.247, 11.146, 9.893], [10.819, 6.994, 4.41], [1.594, 4.462, 1.463], [8.85, 6.555, 0.845], [6.499, 6.708, 4.945], [8.645, 5.86, 3.863], [7.746, 4.11, 9.983], [7.402, 8.612, 0.187], [2.385, 0.464, 0.186], [10.757, 4.986, 0.311], [9.242, 6.204, 9.817], [11.176, 7.421, 11.191], [2.74, 4.332, 3.831], [11.07, 1.12, 8.283], [8.319, 8.564, 4.522], [11.183, 8.633, 8.992], [4.539, 7.349, 9.287], [3.106, 2.366, 1.93], [3.409, 2.747, 10.786], [0.001, 8.467, 6.511], [4.27, 4.659, 1.666], [6.451, 1.354, 6.221], [7.23, 10.362, 6.859], [3.578, 6.578, 0.021], [11.255, 0.591, 11.074], [0.476, 10.936, 1.733], [8.96, 10.738, 8.767], [7.315, 11.239, 0.169], [5.267, 7.786, 6.868], [6.806, 8.77, 8.815], [8.711, 4.737, 7.635], [1.945, 7.474, 9.753], [6.158, 6.241, 0.457], [1.871, 2.645, 8.665], [5.209, 9.711, 1.745], [4.789, 8.716, 4.318], [9.059, 2.184, 11.38], [1.366, 8.69, 4.472], [6.578, 1.915, 10.464], [7.156, 7.457, 2.523], [4.579, 7.14, 2.347], [7.861, 11.266, 4.538], [4.943, 0.996, 0.712], [9.014, 8.394, 7.556], [8.635, 1.902, 8.83], [11.222, 2.979, 10.145], [3.044, 5.013, 9.408], [11.204, 2.648, 1.306], [1.099, 9.732, 10.926], [11.191, 3.701, 7.664], [10.264, 4.649, 5.495], [7.715, 10.101, 2.418], [2.024, 6.669, 3.068], [0.209, 8.447, 2.119], [1.479, 6.238, 5.561], [6.784, 6.173, 8.558], [9.092, 0.705, 6.585], [3.962, 6.305, 5.065], [2.839, 9.074, 2.386], [4.461, 3.01, 8.294], [10.105, 10.155, 3.454], [9.675, 9.827, 0.854]], "Si": [[10.676, 2.076, 11.367], [3.255, 6.522, 9.92], [0.269, 2.576, 8.671], [4.658, 6.125, 1.124], [10.023, 6.302, 11.253], [0.649, 8.325, 10.247], [10.552, 7.928, 7.703], [7.38, 7.185, 0.971], [5.866, 7.513, 8.352], [9.493, 0.708, 8.144], [5.093, 7.436, 5.291], [10.189, 5.531, 4.153], [2.568, 5.86, 4.39], [0.548, 7.58, 5.307], [1.597, 8.24, 2.933], [5.983, 0.498, 10.985], [10.246, 4.843, 7.09], [8.008, 9.59, 8.038], [2.92, 3.947, 2.236], [7.702, 7.156, 3.991], [8.53, 10.006, 3.803], [10.825, 9.83, 2.039], [7.583, 0.29, 6.068], [0.978, 11.175, 0.208], [0.001, 4.234, 1.536], [4.431, 8.738, 2.674], [8.015, 2.525, 10.181], [8.028, 9.972, 0.845], [3.267, 3.348, 9.241], [8.105, 5.344, 9.02], [3.46, 1.653, 0.488]]}}, "structure_relaxed_by_dft": {"cubic_cell_side_angstrom": 11.467, "positions_angstrom": {"Na": [[6.101, 3.434, 6.901], [4.985, 0.815, 7.95], [4.923, 9.199, 10.932], [5.906, 0.116, 2.706]], "O": [[10.887, 4.73, 2.942], [10.735, 6.319, 7.551], [5.233, 11.12, 9.865], [10.794, 7.0, 4.391], [1.605, 4.455, 1.444], [8.848, 6.547, 0.85], [6.477, 6.683, 4.933], [8.629, 5.839, 3.855], [7.739, 4.108, 9.969], [7.392, 8.595, 0.178], [2.373, 0.478, 0.184], [10.748, 4.974, 0.298], [9.227, 6.21, 9.803], [11.169, 7.414, 11.176], [2.718, 4.326, 3.829], [11.067, 1.106, 8.271], [8.3, 8.545, 4.527], [11.165, 8.635, 8.98], [4.531, 7.319, 9.273], [3.107, 2.355, 1.945], [3.405, 2.764, 10.795], [11.445, 8.48, 6.491], [4.277, 4.646, 1.678], [6.439, 1.354, 6.224], [7.212, 10.338, 6.86], [3.568, 6.56, 0.022], [11.223, 0.584, 11.058], [0.472, 10.928, 1.736], [8.935, 10.719, 8.778], [7.303, 11.222, 0.157], [5.257, 7.775, 6.854], [6.783, 8.753, 8.825], [8.716, 4.731, 7.624], [1.942, 7.471, 9.73], [6.156, 6.22, 0.453], [1.879, 2.62, 8.676], [5.22, 9.701, 1.718], [4.788, 8.714, 4.301], [9.035, 2.188, 11.39], [1.369, 8.692, 4.454], [6.563, 1.911, 10.446], [7.148, 7.453, 2.518], [4.577, 7.135, 2.337], [7.845, 11.244, 4.542], [4.937, 0.991, 0.707], [8.987, 8.377, 7.555], [8.647, 1.902, 8.835], [11.197, 2.969, 10.13], [3.013, 5.001, 9.394], [11.195, 2.644, 1.307], [1.104, 9.724, 10.914], [11.198, 3.698, 7.657], [10.269, 4.65, 5.485], [7.708, 10.088, 2.415], [2.018, 6.662, 3.058], [0.208, 8.434, 2.106], [1.461, 6.246, 5.556], [6.777, 6.161, 8.533], [9.076, 0.686, 6.591], [3.943, 6.31, 5.053], [2.842, 9.069, 2.363], [4.475, 3.011, 8.309], [10.092, 10.132, 3.456], [9.661, 9.813, 0.849]], "Si": [[10.654, 2.072, 11.358], [3.24, 6.506, 9.906], [0.278, 2.563, 8.661], [4.654, 6.11, 1.121], [10.016, 6.297, 11.236], [0.65, 8.322, 10.231], [10.533, 7.927, 7.693], [7.374, 7.17, 0.968], [5.852, 7.497, 8.338], [9.488, 0.697, 8.148], [5.081, 7.432, 5.275], [10.179, 5.528, 4.14], [2.549, 5.854, 4.387], [0.537, 7.592, 5.291], [1.601, 8.236, 2.915], [5.968, 0.491, 10.96], [10.253, 4.841, 7.081], [7.984, 9.573, 8.047], [2.92, 3.938, 2.24], [7.686, 7.136, 3.986], [8.515, 9.986, 3.804], [10.807, 9.816, 2.037], [7.566, 0.283, 6.07], [0.972, 11.164, 0.209], [0.011, 4.231, 1.526], [4.434, 8.736, 2.653], [8.002, 2.523, 10.177], [8.013, 9.957, 0.84], [3.266, 3.344, 9.244], [8.1, 5.341, 9.003], [3.455, 1.653, 0.497]]}}, "run_times": ["melt and quench on the learned potential PET-MAD-S 1.6 (with VASP's single points, to correct its pressure), 5 runs (99 atoms): 3,536 to 7,192 s each on 4 vCPUs (AMD EPYC, Intel Xeon).", "r²SCAN+rVV10 relaxation in VASP, 6 runs (99 to 102 atoms): 527 to 3,554 s each on 16 vCPUs (AMD EPYC).", "r²SCAN response to a field in VASP, 4 runs (99 atoms): 1,320 to 2,521 s each on 16 vCPUs (AMD EPYC).", "r²SCAN response to a field in VASP (again, by damped steps, as the Born charges had missed their sum rule), 3 runs (99 atoms): 953 to 2,327 s each on 16 vCPUs (AMD EPYC, Intel Xeon).", "r²SCAN+rVV10 force constants in VASP, 4 runs (99 atoms): 998 to 1,374 s each on 16 vCPUs (AMD EPYC, Intel Xeon).", "r²SCAN+rVV10 elastic constants in VASP, 6 runs (99 to 102 atoms): 1,428 to 3,071 s each on 16 vCPUs (AMD EPYC, Intel Xeon).", "HSE06 levels in VASP, 4 runs (99 atoms): 138 to 206 s each on 16 vCPUs (AMD EPYC, Intel Xeon).", "r²SCAN optical spectrum in VASP, 4 runs (99 atoms): 458 to 613 s each on 16 vCPUs (AMD EPYC, Intel Xeon).", "melt and quench on the learned potential PET-MAD-S 1.6 (102 atoms): 4,654 s on 4 vCPUs (AMD EPYC)."]}